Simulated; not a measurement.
{"formula": "PtO2", "space_group": "Pnnm", "property": "point defect", "of": {"defect": "F on O's site"}, "method": {"name": "DD-RSH-CAM supercell at one k-point, with the atoms held where r²SCAN left them after a search in PBEsol, and corrected for its size", "program": "VASP 6.6.1, with our DFT code for the band gap and the permittivities, and pydefect 0.10.1 for the correction", "known_error": "Seventeen donors' levels were 0.19 eV from measured ones on average, but the six deeper than 0.1 eV were 0.4 off and the worst 1.7."}, "notes": ["Charges from +1 to −1 were calculated, in a supercell of 78 atoms whose images lie 9.6 Å apart. There, at one mean-value k-point, away from Γ, VASP relaxed eight defect structures with PBEsol, and then, with r²SCAN, the best at each charge that the defect held. A relaxation stops, often at its first step in the second functional, once it is predicted to gain under 4 meV more in the first or 8 meV in the second, and that gain is counted. One that runs out of steps may have up to 50 meV left. The size correction (after Kumagai and Oba) uses a static permittivity of 14.7 to 15.2 by axis.", "VASP then ran DD-RSH-CAM on three of the defect's structures and on the perfect cell, with the atoms held. Those are the states that were stable in r²SCAN or might become so, and the hybrid hasn't tested any other charge. The valence-band top is the perfect cell's highest level, moved by r²SCAN's step from its k-point to the true top, and the gap of 2.0 eV is DD-RSH-CAM's by our DFT code. These values leave out spin–orbit coupling, which hardly changes the ground state's gap. DD-RSH-CAM's share of exact exchange falls from 100% at short range to 7% at long range, which is the inverse of the crystal's electronic permittivity, and is half way between at 0.3 Å. Where a band edge is made of d levels whose shell isn't full, DD-RSH-CAM's gap can be far too wide: by 1 to 3 eV in the monoxides from MnO to NiO (Liu et al., 2020, J. Phys.: Condens. Matter 32, 015502). In our tests it is 0.7 eV too wide in TiO₂, whose shell is empty, and in LiCoO₂, whose cobalt has no moment, it is 6.5 eV where HSE06 gives 4.2.", "Only the nearest neighbours are listed, so longer bonds may be left out.", "The remaining notes are on the crystal's structure and ground state.", "The measured crystal that matches it was made under high pressure, and may be only metastable at normal pressure."], "caution": "Some of these results are doubtful; see the notes after them.", "values": {"host_band_gap_eV": 2.02, "stable_charges": [1, 0], "further_charges_may_be_stable": true, "transition_levels": [{"charges": "+1/0", "above_valence_band_eV": 1.5, "below_conduction_band_eV": 0.52}]}, "structure": {"cell": {"a": 4.53, "b": 4.51, "c": 3.147}, "sites": [["Pt", "2a", 0, 0, 0], ["O", "4g", 0.2621, 0.3578, 0]], "relaxed_in": "r²SCAN", "starting_structure": "a measured one from the Crystallography Open Database"}, "ground_state": {"method": "r²SCAN", "program": "our DFT code", "energy_above_hull_meV_per_atom": 0, "magnetic_order": "none"}, "notes_on_the_results": {"notes": ["As the Fermi level rises through the gap, the defect's charge goes from +1 to 0. (+1/0) lies 1.50 eV above the valence-band top and 0.52 eV below the conduction-band bottom. No negative state was found to be stable in the gap (though the crossing (0/−1) lies only 0.03 eV inside the conduction band).", "Counting from the valence-band top, the study from r²SCAN's energies, in HSE06's gap of 2.0 eV, has (+1/0) at 1.41 eV. That puts (+1/0) 0.63 eV below HSE06's conduction-band bottom. Not all of that study's levels are settled.", "At a charge of +1, it has 3 Pt at 2.09 Å, where O had 3 Pt at 2.01 Å. At a charge of 0, with one unpaired electron and 53% of the atoms' spin on two Pt, it has 3 Pt at 2.06 to 2.12 Å, where O had 3 Pt at 2.01 Å.", "This method has missed carriers that trap themselves on low-spin Co in its oxides, so it may miss one on Pt here, and a level near a band edge may in truth be deeper. At a charge of −1 the extra electrons spread widely from each of the search's usual starting structures that settled in PBEsol, whose conduction band lies too low. So four distorted starting structures were relaxed again at a k-point where that band lies 0.13 eV higher. None gave a settled structure with those electrons localised in the gap. A DX centre isn't ruled out.", "The remaining notes are on the crystal's structure and ground state.", "In our tests on compounds of Rh, Ir, Pd, Pt or Au with oxygen or a halogen, so narrow a gap in r²SCAN was typically 45 to 65% narrower than HSE06's, which may itself be too wide."]}, "run_times": {"this_property": ["Our DFT code, r²SCAN DFPT permittivity and Born charges with their ground state (6 atoms, 350 k-points, further k-points of its own for the field's response): 16 s on 16 vCPUs (AMD EPYC).", "Our DFT code, RPA@r²SCAN dielectric matrix at one q-point with its ground state (6 atoms, 8 k-points, 577 empty bands, 150 eV screening cutoff): 11 s on 4 vCPUs (AMD EPYC).", "Our DFT code, DD-RSH-CAM single point (6 atoms, 250 k-points): 21 s on 16 vCPUs (AMD EPYC).", "Our DFT code, DD-RSH-CAM's screened stand-in single point with band energies (6 atoms, 250 k-points, bands at 10 k-points): 75 s on 16 vCPUs (AMD EPYC).", "Our DFT code, r²SCAN single point (6 atoms, 175 k-points): 6 s on 4 vCPUs (AMD EPYC).", "Our DFT code, HSE06 single point with band energies (6 atoms, 250 k-points, bands at 10 k-points): 53 s on 16 vCPUs (AMD EPYC).", "Our DFT code, r²SCAN single point with band energies (6 atoms, 441 k-points, bands at 4 k-points): 6 s on 4 vCPUs (AMD EPYC).", "Our DFT code, r²SCAN DFPT Γ-point phonons, permittivity and Born charges with their ground state (6 atoms, 350 k-points, further k-points of its own for the field's response): 16 s on 16 vCPUs (AMD EPYC).", "pydefect, finite-size charge corrections, 10 runs: 2 to 3 s each on 4 vCPUs, summing to 23 s.", "Its runs, timed or not, include those on the perfect crystal, and the semilocal search for the defect's structures."]}}